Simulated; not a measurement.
{"film": "amorphous In–Zn oxide (In:Zn = 1:3)", "defect": "one H in an oxygen vacancy", "method": "Plane-wave PAW DFT in VASP 6.6.1, with the potentials In_d, Ga_d_GW, Zn, O and H, at 450 eV, in a periodic amorphous cell of about 72 metal atoms, made self-consistent at the one k-point (¼, ¼, ¼). Each run begins with a rough one in PBEsol, which in a charged cell gives a BRMIX warning, as it starts from neutral atoms. Every run is a single point at a structure that r²SCAN relaxed in our DFT code, in a cell that a learned potential had quenched. A defect's structure is a minimum from a search about one site. It needn't be the lowest there, nor its charge the stable one. The cell has one defect for about 100 O, and a uniform background cancels any charge. Its O are matched to the perfect film's by the least movement, which also names any vacant site, and a distance from the defect is from the nearest of that site and its H. r²SCAN and LAK are meta-GGAs, and HSE06 is a screened hybrid. A quadrupole coupling, as NMR sees it, is C_Q = eQV_zz/h, where V_zz is the largest principal value in size of the electric field gradient at the nucleus, with the atoms at rest and no spin. η is that tensor's asymmetry, from 0 to 1, and near 1 the sign of C_Q means little. Q is 2.85783 for ²H, −25.58 for ¹⁷O, 772 for ¹¹⁵In, 107 for ⁷¹Ga and 122 for ⁶⁷Zn, in mb (Pyykkö, Mol. Phys. 116, 1328, 2018), the last good to 8%. The cores are frozen, so their polarisation is left out. The atoms described are any H, any hydroxyl's O, the nearest metal to any H on metal and, where electrons are trapped, the nearby metal or pair of metals whose spheres gain most s electrons in r²SCAN. Beside an H, those must also match the metals that hold the electrons in our DFT code. If that leaves no O or no metal, the most changed one is added, which is that within 4 Å whose 1s level the defect moves most, up or down. In, Ga and Zn count as bonded to O within 2.65, 2.35 and 2.5 Å, and to H within 2.45, 2.2 and 2.25, and H to O within 1.3.", "film's_making": "The film is modelled by 7 cubic, periodic and stoichiometric cells of 153 atoms, with no surface and no hydrogen of their own. A learned potential cooled each from a melt, at 30 K/ps from 1,900 to 700 K, at no pressure. Most compositions were cooled more slowly, but those like this one then tend to crystallise. 3 more of this film's cells were dropped for beginning to crystallise. r²SCAN relaxed the cells to zero pressure, though a cube keeps a shear stress of about 1 GPa, and aged them: it put a vacancy (neutral, and +2) or a proton at each O, or a hydride beside each metal atom, relaxed, undid that and relaxed again, and kept any form that was over 0.04 eV lower with no O–O or metal–metal bond. A wider search can still find lower ones. A sputtered or ALD film isn't made so, and its structure may differ.", "known_errors": "Against PySCF's r²SCAN with all electrons in 11 small molecules, the gradients at In, Ga and Zn were on average 10 to 12% too small with the usual potentials, and 2 to 4% with semicore ones, which free the next s and p shells. With either they were about 4% too small at O, and 3% too large at H. In four cells of amorphous InGaZnO₄, semicore potentials raised In's by 10%, Ga's by 9% and Zn's by 4%. No value here is corrected for that. In five defects' cells with the usual potentials, a cutoff of 600 eV or four k-points moved an element's in r²SCAN by under 1% on average. No larger cell was tried, and no second code has repeated a film.", "lab_check": "Against seven measured couplings of Zn, Ga and O in crystalline oxides and hydroxides, r²SCAN's median miss was 20%, which misses our bar of 15%, LAK's 20% and HSE06's 18%. r²SCAN's were 20 to 26% too small at three Ga, 43% at the one Zn, and up to 17% too large at three O. With semicore potentials, which we tried afterwards, its median miss was 18%. We found none at In or H, or in a film.", "series": "Quadrupole couplings: single H atoms in oxygen vacancies in amorphous In–Zn oxide (In:Zn = 1:3)", "cell": {"name": "cell 1, site 89", "atoms_with_no_defect": "In18 Zn54 O81", "side_Å": 12.35, "film's_density_g/cm³": 6.03}, "charge": "−1", "hydrogen_is": "H on metal", "metals_about_the_vacant_site_in_the_perfect_film": "InZn3", "atoms_within_4_Å_of_the_defect_or_described_below,_by_their_numbers_in_this_cell,_xyz_in_Å": "the vacant site: -1.81 0.40 -0.52; H 152: 0.00 0.00 0.00; Zn 63: -0.84 1.45 -0.13; Zn 52: -0.60 -1.08 1.07; Zn 67: -3.24 1.25 -1.12; In 9: -1.70 -0.53 -2.33; Zn 53: 1.50 -1.42 -0.55; O 139: 0.36 -1.11 -2.21; O 107: 1.19 -1.70 1.47; O 142: -0.31 2.04 1.74; O 73: -4.14 1.15 0.66; Zn 60: 2.13 1.58 -0.93; O 91: 0.43 2.57 -1.10; O 124: 2.90 -0.13 -0.34; Zn 58: -3.69 -0.42 1.78; O 105: -1.82 -0.47 2.46; O 125: -4.57 0.09 -1.96; O 95: -1.63 -2.61 0.53; O 78: -1.02 1.17 -3.58; O 147: -3.01 -2.37 -2.07; Zn 27: 1.65 2.10 2.29; Zn 64: 0.87 0.37 -3.44; Zn 50: -3.52 -2.75 -0.25; Zn 56: 1.35 -1.05 3.28; O 120: -2.71 3.81 0.61; Zn 39: -0.35 2.88 -2.88; Zn 37: -0.49 -3.66 -0.61; O 144: -4.09 2.67 -2.49; O 111: 2.59 2.69 0.63; O 100: 1.48 -3.42 -0.69; Zn 30: -3.09 3.90 -1.38; In 17: -1.05 1.21 3.51; O 115: -4.88 -1.66 0.70; Zn 32: -3.96 2.75 1.84", "about_this_form": ["In r²SCAN this form's highest filled level lies over the conduction edge or within 0.3 eV of it, so in a larger cell the band may take its electrons.", "Its H is bonded as at charge +1, and metals nearby trap the two further electrons. Except in Ga-rich films with no In, such forms nearly always lie over their site's form at +1 in HSE06, even with the Fermi level at the conduction edge."], "nuclei": [{"nucleus": "²H of atom 152", "is": "an H on metal", "neighbours_(and_how_many_O_each_metal_has)": "Zn at 1.64 Å (3 O), Zn at 1.68 Å (2 O), Zn at 2.14 Å (4 O); nearest O at 2.50 and 2.55 Å", "C_Q_MHz": {"r²SCAN": 0.057, "LAK": 0.058, "HSE06": 0.059}, "η": {"r²SCAN": 0.8, "LAK": 0.8, "HSE06": 0.81}}, {"nucleus": "¹⁷O of atom 105", "is": "the most changed O within 4 Å", "neighbours_(and_how_many_O_each_metal_has)": "Zn at 1.94 Å (4 O), Zn at 1.94 Å (3 O), Zn at 1.99 Å (4 O), In at 2.13 Å (5 O)", "from_the_defect_Å": 3.09, "in_the_perfect_film": "Zn at 1.92 Å (4 O), Zn at 1.96 Å (4 O), Zn at 1.97 Å (4 O), In at 2.13 Å (5 O)", "moved_from_there_Å": 0.15, "in_the_perfect_film_in_r²SCAN": {"C_Q_MHz": -2.96, "η": 0.85}, "C_Q_MHz": {"r²SCAN": -1.82, "LAK": -1.78, "HSE06": -1.89}, "η": {"r²SCAN": 0.43, "LAK": 0.41, "HSE06": 0.42}}, {"nucleus": "⁶⁷Zn of atom 52", "is": "the nearest metal to an H on metal", "neighbours": "O at 1.92, 1.94 and 1.94 Å; H at 1.64 Å; nearest metal Zn at 2.68 Å", "from_the_defect_Å": 1.64, "in_the_perfect_film": "O at 1.88, 1.94, 1.96 and 2.02 Å; nearest metal Zn at 2.86 Å", "moved_from_there_Å": 0.52, "in_the_perfect_film_in_r²SCAN": {"C_Q_MHz": -15.2, "η": 0.39}, "C_Q_MHz": {"r²SCAN": -14.2, "LAK": -14.4, "HSE06": -14.7}, "η": {"r²SCAN": 0.97, "LAK": 0.96, "HSE06": 0.95}}, {"nucleus": "⁶⁷Zn of atom 67", "is": "a metal with a share of the trapped electrons", "neighbours": "O at 1.96, 2.00 and 2.15 Å; nearest metal Zn at 2.60 Å", "from_the_defect_Å": 1.76, "in_the_perfect_film": "O at 1.94, 1.96, 1.98 and 2.03 Å; nearest metal Zn at 2.62 Å", "moved_from_there_Å": 0.34, "s_electrons_gained_in_r²SCAN": 0.09, "in_the_perfect_film_in_r²SCAN": {"C_Q_MHz": -15.4, "η": 0.5}, "C_Q_MHz": {"r²SCAN": 15.9, "LAK": 16.4, "HSE06": 16.7}, "η": {"r²SCAN": 0.59, "LAK": 0.66, "HSE06": 0.67}}, {"nucleus": "¹¹⁵In of atom 9", "is": "a metal with a share of the trapped electrons", "neighbours": "O at 2.12, 2.14, 2.23 and 2.27 Å; nearest metal Zn at 2.65 Å", "from_the_defect_Å": 2.04, "in_the_perfect_film": "O at 2.10, 2.11, 2.16, 2.19 and 2.20 Å; nearest metal Zn at 2.95 Å", "moved_from_there_Å": 0.12, "s_electrons_gained_in_r²SCAN": 0.08, "in_the_perfect_film_in_r²SCAN": {"C_Q_MHz": 218, "η": 0.92}, "C_Q_MHz": {"r²SCAN": -201, "LAK": -212, "HSE06": -213}, "η": {"r²SCAN": 0.68, "LAK": 0.63, "HSE06": 0.7}}], "other_atoms_within_4_Å": {"columns": "the atom (and its neighbours), its distance from the defect in Å, C_Q in MHz in the perfect film in r²SCAN, the same here in r²SCAN, LAK and HSE06, and η here in r²SCAN", "rows": ["Zn 63 (2 O and 1 H, was 4 O) 1.48 25.2 11.9 12.5 12.5 0.34", "Zn 53 (4 O and 1 H, was 4 O) 2.14 15.9 23.8 24.2 24.2 0.66", "O 139 (InZn3) 2.50 1.84 2.53 2.40 2.64 0.69", "O 107 (Zn4, was Zn3) 2.55 -3.78 3.94 3.67 4.07 0.39", "O 142 (InZn3) 2.70 2.77 2.28 2.23 2.32 0.74", "O 73 (InZn3) 2.71 3.29 1.44 1.39 1.59 0.19", "Zn 60 (4 O) 2.81 37.3 36.0 36.7 36.2 0.15", "O 91 (Zn4) 2.83 -1.01 -1.32 -1.21 -1.35 0.55", "O 124 (InZn3) 2.93 -1.35 -1.24 -1.17 -1.23 0.79", "Zn 58 (4 O) 3.08 15.2 15.5 15.9 15.7 0.69", "O 125 (In2Zn2) 3.12 -1.49 1.84 1.76 1.89 0.86", "O 95 (Zn4) 3.12 2.06 -1.87 -1.84 -1.91 0.80", "O 78 (InZn3) 3.26 3.14 3.11 2.97 3.25 0.92", "O 147 (In2Zn2) 3.39 -2.06 1.94 1.84 2.04 0.98", "Zn 27 (4 O) 3.52 45.0 46.1 47.4 46.2 0.09", "Zn 64 (4 O) 3.57 16.6 15.6 15.9 15.7 0.53", "Zn 50 (4 O) 3.59 23.1 24.3 24.8 24.7 0.70", "Zn 56 (4 O) 3.70 16.8 21.9 22.4 22.2 0.19", "O 120 (InZn3, was Zn4) 3.71 -2.26 3.33 3.22 3.36 0.31", "Zn 39 (4 O) 3.72 -10.9 -12.3 -12.6 -12.8 0.80", "Zn 37 (4 O) 3.74 -21.6 -22.2 -22.5 -23.2 0.78", "O 144 (InZn3) 3.77 5.18 5.38 4.99 5.64 0.78", "O 111 (InZn3) 3.78 1.60 1.99 1.87 2.12 0.71", "O 100 (Zn5, was Zn4) 3.79 -1.65 1.92 1.90 1.94 0.87", "Zn 30 (4 O) 3.83 12.3 14.9 15.2 15.4 0.38", "In 17 (5 O) 3.86 228 239 236 251 0.39", "O 115 (InZn3) 3.89 2.26 2.64 2.53 2.71 0.50", "Zn 32 (4 O) 3.96 16.9 12.3 12.5 -12.7 0.97"]}, "run_times": ["r²SCAN ground state, with core levels and field gradients, in VASP, 2 runs (153 atoms): 464 to 521 s each on 16 vCPUs (AMD EPYC).", "LAK ground state, with core levels and field gradients, in VASP (153 atoms): 639 s on 16 vCPUs (AMD EPYC).", "HSE06 ground state, with core levels and field gradients, in VASP (153 atoms): 2,898 s on 16 vCPUs (AMD EPYC)."]}